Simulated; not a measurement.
{"formula": "TlS", "space_group": "I4/mcm", "property": "relaxed structure and ground state", "method": {"name": "LDA", "program": "dft", "in_general": "The crystal is relaxed with density functional theory in a plane-wave PAW code, using LDA, the local density approximation, with spin. DFT starts from a learned potential's guess (PET-MAD or PET-OMat) where that lies near the starting structure, and from the starting structure too where the guess goes far. A few collinear magnetic orders are tried wherever a moment survives, and the relaxation keeps the starting symmetry unless such an order lowers it. All this is at 0 K, for perfectly ordered crystals, without zero-point energy, spin–orbit coupling, a Hubbard U or long-range dispersion forces.", "caveats": ["Its PAW files were made for PBE, and in tests two programs' LDA formation energies typically differed by 0.01 eV per atom, and by 0.02 in oxides."]}, "structure": {"cell": {"a": 7.573, "c": 6.729}, "sites": [["Tl", "4a", 0, 0, 0.25], ["Tl", "4b", 0, 0.5, 0.25], ["S", "8h", 0.1788, 0.6788, 0]], "relaxed_in": "LDA", "starting_structure": "a measured one from the Crystallography Open Database", "before_relaxation": {"space_group": "I4/mcm", "cell": {"a": 7.786, "c": 6.8}, "sites": [["Tl", "4a", 0, 0, 0.25], ["Tl", "4b", 0, 0.5, 0.25], ["S", "8h", 0.179, 0.679, 0]]}}, "values": {"volume_Å3_per_atom": 24.12, "density_g_per_cm3": 8.14, "formation_energy_eV_per_atom": -0.216, "band_gap_eV": 0.0, "magnetic_order": "none"}, "measured": ["Measured at an unlisted temperature: a = 7.786 Å and c = 6.800 Å (Hahn and Klingler, Zeitschrift für anorganische und allgemeine Chemie 260, 110, 1949; COD 1538054). The relaxed volume is 6.4% smaller. In the measured cell, the relaxed fractional coordinates put every atom within 0.01 Å of its measured place."], "notes_on_the_results": {"notes": ["Relaxed TlS: space group I4/mcm, 8 atoms in the primitive cell, 24.12 Å³ per atom, 8.14 g/cm³", "Neighbours: Tl1 has 8 S at 3.25 Å and 2 Tl at 3.36 Å. Tl2 has 4 S at 2.55 Å [TlS₄ tetrahedron, angles 97 to 116°]. S has 6 Tl (2 at 2.55 and 4 at 3.25 Å, the nearest two 83° apart).", "Formation energy: −0.216 eV per atom, from hcp Tl (space group P6_3/mmc) and orthorhombic S₈ (space group Fddd).", "Magnetism: no moments survive from a start with parallel spins.", "Band gap (LDA): none, or under 0.05 eV, as the valence and conduction bands touch or nearly do. The density of states at the Fermi level, averaged over about 0.1 eV, is under 0.02 per eV per atom."]}, "run_times": {"this_calculation": ["LDA single point, 3 runs (8 atoms): from 4 s (4×4×4 k-mesh, light settings) to 9 s (45 k-points, spin-polarised) on 4 vCPUs (Intel Xeon), summing to 21 s.", "LDA relaxation, 2 runs (8 atoms): 12 s (192 k-points, 3 steps) and 23 s (5×5×5 k-mesh, 5 steps) on 4 vCPUs (Intel Xeon).", "LDA relaxation (8 atoms, 8×8×8 k-mesh, 3 steps): 3 s on 16 vCPUs (AMD EPYC).", "LDA single point with band energies, 2 runs (8 atoms, 256 k-points): 8 s (bands at 9 k-points) and 20 s (bands at 117 k-points) on 4 vCPUs (Intel Xeon).", "LDA single point with band energies (8 atoms, 256 k-points, bands at 350 k-points): 5 s on 16 vCPUs (AMD EPYC).", "Together these used 7.7 vCPU-minutes."]}}